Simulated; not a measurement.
{"film": "amorphous InGaZnO₄", "defect": "one added H", "series": "Added H atoms in amorphous InGaZnO₄, from site to site", "method": "Plane-wave PAW DFT in our DFT code, at the one k-point (¼, ¼, ¼) and at the film's own fixed lattice. r²SCAN found the structures, with the middle of a smooth cutoff at 330 eV in the searches and then at 540 eV. HSE06, DD-PBE0 and HISS are single points at those structures, at 510 eV. DD-PBE0 has 1/ε∞ = 0.276 of exact exchange, by the film's calculated ε∞, and HISS is a double range-separated hybrid. An even number of electrons was relaxed without spin, and then tested for a lower magnetic state in r²SCAN, but in the hybrids only at saddles with a narrow gap. \"HSE06, relaxed\" is no single point, but has each structure converged again in HSE06. At each charge DFT relaxed starting structures about the site, and for a full shell that stayed there a learned potential proposed more. The lowest form at the site was taken, which needn't be the lowest in the cell. Where hops were searched, it then settled, step by step, into any lower minimum that it reaches with its electrons kept, either over less than 0.2 eV or, if that minimum is no hop away, by a way no higher than its lowest hop. Values are for the settled form unless they say otherwise. H was searched throughout one sphere, of radius 3.5 Å about an O, so its forms lie at different places. At +1 it's a hydroxyl. At −1 it was searched as H⁻ on metal, and separately as a hydroxyl beside two electrons that metals trap within 4.2 Å of the H, and a level takes the lower of those in each method unless it says otherwise. That second search mostly began by drawing two metals together as the O between them made way. It had no learned potential, hops or settling, so how fast its form arises is unknown, and charge 0 wasn't started from it. A formation energy has the Fermi level at the conduction edge, counts O from ½O₂ and H from ½H₂ at rest, and has Kumagai and Oba's correction for a charge's images. A level (q/q′) is the Fermi level at which those charges tie. Levels are counted from the same method's conduction edge in the perfect cell, with its atoms at rest, so a negative one is in the gap and a positive one in the band. That edge is at Γ, from a 2×2×2 mesh. Electrons that spread over more than a quarter of the atoms are the band's, and give no value. Atoms' shares and charges, lengths and harmonic wavenumbers are r²SCAN's. A free energy adds the ideal gas and three modes for each atom that comes or goes, and no other change in the film's vibrations or edges. To see whether the glass itself had relaxed, each full shell's form was undone, with any missing O put back in the best of up to 25 holes. A form one hop away wasn't, and may include such a gain. It's the end of one of the lowest few hops, and others may end lower. In, Ga and Zn count as bonded to O within 2.65, 2.35 and 2.5 Å, and to H within 2.45, 2.2 and 2.25. A bond to O is broken or made if it passes that by 0.15 Å on both sides. Coordinates are in Å from the O, the vacant site, the H or the middle of two H.", "film's_making": "The film is modelled by 8 cubic, periodic and stoichiometric cells of 168 atoms, with no surface and no hydrogen of their own. A learned potential cooled each from a melt, at 10 K/ps from 1,900 to 700 K, at no pressure. r²SCAN relaxed the cells to zero pressure, though a cube keeps a shear stress of about 1 GPa, and aged them: it put a vacancy (neutral, and +2) or a proton at each O, or a hydride beside each metal atom, relaxed, undid that and relaxed again, and kept any form that was over 0.04 eV lower with no O–O or metal–metal bond. A wider search can still find lower ones. A sputtered or ALD film isn't made so, and its structure may differ.", "known_errors": "At 34 sites r²SCAN's search was repeated with twice the effort and another seed. Of their 60 forms, 49 kept their energy within 0.05 eV. Seven came out lower, by up to 0.4 eV (about 30% of r²SCAN's gap), and four higher, by up to 0.75. Forms in five compositions were relaxed again in cells eight times as large, in r²SCAN at the lower cutoff and with no new search. Some bare vacancies then gave their electrons to the band, and fell by 0.4 to 1.5 eV (30% of r²SCAN's gap or more), so the small cell can hold forms that a film wouldn't. They were all three neutral ones whose filled level lay within 0.3 eV of the conduction edge, three of 13 from there to 0.7, and seven of nine at +1 within 0.6, but none of 13 deeper forms. With electrons kept at the defect, 39 levels moved by 0.05 eV (root mean square; 4% of that gap), and 81 formation energies by 0.06, but 20 others, in which more than five atoms move over 0.5 Å, by 0.18 (15%). At the same structures, 16 r²SCAN levels differed in VASP by 0.04 eV, and 40 formation energies by 0.07 (root mean squares; 3 and 5% of the gap). From each method's conduction edge, 29 levels lay on average 0.57 eV higher in r²SCAN than in the RPA with G₀W₀'s edge, and 0.40 higher in HSE06 (19 and 14% of G₀W₀'s gap). DD-PBE0's and HISS's differed from the RPA's by 2 and 5% of it (root mean squares), though their gaps are 17% wider. Those tests were made before the hydroxyl was searched at −1. With about twice the starts its energy stayed within 0.05 eV at 17 of 24 sites, fell at six, by up to 0.3 eV (about 25% of r²SCAN's gap), and rose at one, by 0.4. A site then also starts from the whole cell's other minima, which lowered about one in eight, by a median of 0.3 eV and up to 1.2. Others may be missed by as much. In cells eight times as large, 20 forms with two electrons trapped beside one H were relaxed again too. Five of the nine whose filled level lay over r²SCAN's conduction edge or within 0.3 eV of it gave them to the band, but none of 11 deeper ones. With their electrons kept, their levels moved by 0.05 eV (root mean square; 3% of r²SCAN's gap). With the hydroxyl, 13 r²SCAN levels differed in VASP by 0.02 eV (2% of the gap), and 11 lay on average 0.57 eV over the RPA's, HSE06's 0.36 over, DD-PBE0's 0.04 under and HISS's 0.06 over (19, 12, 1 and 2% of G₀W₀'s gap). The correction for images puts its whole charge at the H, which by a model of two point charges lowers its level by about 0.02 eV.", "lab_check": "We found no measured thermodynamic level or formation energy of this defect in an amorphous film, so those and their trends with composition are unchecked. r²SCAN and HSE06 make H a shallow donor in crystalline ZnO, In₂O₃ and β-Ga₂O₃, as H or muonium is observed to be, while DD-PBE0 and HISS put its (+1/−1) level 0.3 eV under β-Ga₂O₃'s conduction edge. In dense amorphous InGaZnO₄ each method makes the lowest H⁺ stabler than the lowest H⁻ up to the conduction edge, in all eight cells, and in HSE06 no neutral atom was stable at any of 58 sites, as measured carriers and muons imply. A hydroxyl beside two trapped electrons, which was searched after that check, is stabler than the cell's lowest H⁺ at the edge in one of them in DD-PBE0 and HISS, and in none in r²SCAN or HSE06. With no bar set, H⁻'s filled level there (at the 50 or so sites where it stood out from the valence band) was on average 27% shallower in HSE06 than a measured state that grows with H but may be OH's, and 3 to 6% deeper in HISS and DD-PBE0. Five of hydrogen's harmonic wavenumbers in crystalline ZnO and In₂O₃ were 5.3% from measured ones in r²SCAN (root mean square, with the stretches' anharmonicity taken out), which just misses our bar of 5%. HSE06's gap of amorphous InGaZnO₄ is 21% under measured ones, and DD-PBE0's and HISS's are 8 to 9% over.", "cell": {"atoms": "In24 Ga24 Zn24 O96", "side_Å": 12.96, "film's_density_g/cm³": 5.84}, "site": "cell 4, site 130, an O that was chosen at random, apart from its cell's others", "cell's_gap_eV": {"r²SCAN": 1.54, "HSE06": 2.65, "DD-PBE0": 3.6, "HISS": 3.55, "HSE06, relaxed": 2.73}, "calculated_static_permittivity_in_the_correction": 13.1, "charges": [{"charge": "+1", "starting_structures": "58, of which 16 went to another place or bonding", "hydrogen_is": "a hydroxyl", "hydrogen": [{"nearest_O_Å": 0.989, "next_O_Å": 1.7, "between_those_O_Å": 2.68, "nearest_O's_metals": "Zn at 1.99 Å (5 O), Ga at 2.01 Å (5 O), Zn at 2.25 Å (4 O)", "Bader_charge_e": 0.62}], "from_the_chosen_site_Å": 1.45, "film's_change": {"furthest_move": "O by 1.11 Å", "move_over_0.5_Å": "1 O and 1 Ga", "bonds_broken": "1 Ga–O", "bonds_made": "1 Zn–O"}, "atoms_within_3.5_Å_xyz": "H 0.00 0.00 0.00; O 0.46 -0.77 -0.43; O -0.94 1.37 0.39; O -1.87 -1.50 0.66; Ga -0.84 -2.27 -0.71; Zn 2.43 -0.74 -0.18; Zn 0.43 -0.36 -2.64; Ga -1.02 2.22 -1.23; O 0.13 0.22 2.81; Ga -1.28 -0.93 2.35; In -2.87 0.44 0.30; Zn -0.32 2.12 2.02; O -2.27 0.98 -1.85; O 2.28 -0.26 -2.26; O -0.81 -1.86 -2.54; O 0.57 2.80 -1.90", "H's_wavenumbers_cm⁻¹": [3210, 1115, 935], "formation_energy_eV": {"r²SCAN": -1.22, "HSE06": -1.11, "DD-PBE0": -0.74, "HISS": -0.9, "HSE06, relaxed": -1.07}, "of_which_the_images'_correction_in_r²SCAN_eV": 0.11}, {"charge": "0", "searched_without": "any start from the hydroxyl beside trapped electrons, which with one electron may be a form too, and the lowest", "starting_structures": "2, of which 2 gave electrons to the conduction band", "no_form": "r²SCAN found none here, and the hybrids weren't tried."}, {"charge": "−1", "searched_as": "H⁻ on metal", "starting_structures": "45, of which 9 went to another place or bonding and 6 gave electrons to the conduction band", "hydrogen_is": "H on metal", "hydrogen": [{"nearest_O_Å": 2.459, "its_metals": "Zn at 1.62 Å (3 O), Ga at 1.68 Å (4 O)", "Bader_charge_e": -0.44}], "from_the_chosen_site_Å": 2.86, "film's_change": {"furthest_move": "O by 0.53 Å", "move_over_0.5_Å": "1 O", "bonds_broken": "1 Zn–O"}, "atoms_within_3.5_Å_xyz": "H 0.00 0.00 0.00; Zn 0.12 -1.03 -1.24; Ga -1.10 1.26 0.06; O 2.00 -1.25 -0.70; O 0.29 2.41 -0.50; O -1.48 0.93 1.85; O -2.56 0.13 -0.50; O 0.24 -2.03 1.92; Zn 2.09 -1.61 1.36; O -0.87 -2.69 -1.02; O -0.60 -0.47 -3.00; Zn 2.74 0.27 -1.67; Ga -0.87 -3.12 0.78", "H's_wavenumbers_cm⁻¹": [1840, 1079, 645], "highest_filled_Kohn–Sham_level_with_over_8%_on_H,_where_near_or_over_the_valence_edge_eV": {"r²SCAN": -1.24, "HSE06": -2.21, "DD-PBE0": -3.14, "HISS": -3.04, "HSE06, relaxed": -2.23}, "formation_energy_eV": {"r²SCAN": 0.98, "HSE06": 0.82, "DD-PBE0": 0.4, "HISS": 0.41, "HSE06, relaxed": 0.79}, "of_which_the_images'_correction_in_r²SCAN_eV": 0.09, "to_add_for_a_free_energy_eV": {"for its H, against 0.05 bar of H₂": {"100 °C": 0.34, "250 °C": 0.46}}}, {"charge": "−1", "searched_as": "a hydroxyl beside two trapped electrons", "starting_structures": "97, of which 60 gave electrons to the conduction band and 16 went to another place or bonding", "hydrogen_is": "a hydroxyl", "hydrogen": [{"nearest_O_Å": 0.993, "next_O_Å": 1.71, "between_those_O_Å": 2.7, "nearest_O's_metals": "Zn at 1.97 Å (4 O), Zn at 2.10 Å (5 O), In at 2.18 Å (6 O)", "Bader_charge_e": 0.62}], "trapped_electrons": {"of_the_highest_filled_level": "Ga with 3 O has 21% (and gains 0.67 e), Zn with 3 O has 19% (and gains 0.42 e)", "closest_of_those_metals": "Ga–Zn at 2.34 Å, against 3.27 in the perfect film"}, "from_the_chosen_site_Å": 2.84, "film's_change": {"furthest_move": "O by 1.32 Å", "move_over_0.5_Å": "4 O and 2 Zn", "bonds_broken": "1 In–O, 1 Ga–O and 2 Zn–O", "bonds_made": "1 In–O and 1 Zn–O"}, "atoms_within_3.5_Å_xyz": "H 0.00 0.00 0.00; O 0.87 0.44 0.21; O -1.49 -0.83 -0.13; Zn -2.13 0.98 -0.50; Zn 1.03 0.06 2.27; Zn 1.49 1.94 -0.90; In 2.40 -0.95 -0.47; Ga -1.82 -1.38 1.60; O 1.10 -1.53 -2.23; O -0.81 -0.37 2.82; In -1.02 -2.26 -1.74; O 1.86 -1.83 1.53; O 0.03 -3.29 -0.23; O -2.06 1.16 -2.50", "H's_wavenumbers_cm⁻¹": [3134, 1066, 998], "trapped_electrons'_Kohn–Sham_level_eV": {"r²SCAN": -0.26, "HSE06": -0.88, "DD-PBE0": -1.73, "HISS": -1.42, "HSE06, relaxed": -0.92}, "formation_energy_eV": {"r²SCAN": 1.42, "HSE06": 1.29, "DD-PBE0": 0.9, "HISS": 1.05, "HSE06, relaxed": 1.25}, "of_which_the_images'_correction_in_r²SCAN_eV": 0.08, "relaxed_at_+1,_in_r²SCAN_at_the_lower_cutoff": {"over_the_form_given_at_+1_eV": 0.96, "film's_furthest_atom_from_its_first_place_Å": 1.56}}], "level_(+1/−1)_from_the_conduction_edge_eV": {"r²SCAN": 1.1, "HSE06": 0.96, "DD-PBE0": 0.57, "HISS": 0.66, "HSE06, relaxed": 0.93}, "that_level_with_each_form_at_−1_eV": {"searched as H⁻ on metal": {"r²SCAN": 1.1, "HSE06": 0.96, "DD-PBE0": 0.57, "HISS": 0.66, "HSE06, relaxed": 0.93}, "searched as a hydroxyl beside two trapped electrons": {"r²SCAN": 1.32, "HSE06": 1.2, "DD-PBE0": 0.82, "HISS": 0.97, "HSE06, relaxed": 1.16}}, "stable_charge_at_the_conduction_edge,_before_any_hop": {"r²SCAN": "+1", "HSE06": "+1", "DD-PBE0": "+1", "HISS": "+1", "HSE06, relaxed": "+1"}, "those_methods_agree_on_it": true, "repeats": [{"method": "Exact exchange with RPA correlation in our DFT code, on r²SCAN's orbitals, with a screening cutoff of 200 eV and at the same k-point and structures. The program warns of so coarse a mesh, but in one InGaZnO₄ cell a 2×2×2 one moved a level and two barriers by under 0.01 eV (about 1% of a barrier). The gap and the edge are G₀W₀'s, on r²SCAN, with a 2×2×2 mesh and a screening cutoff of 100 eV, and the images' correction is r²SCAN's.", "cell's_gap_eV": 3.13, "level_(+1/−1)_with_the_first_form_at_−1,_from_the_conduction_edge_eV": 0.5}], "notes": ["At charge +1, the film doesn't go back once the defect is undone, but in r²SCAN stays 0.22 eV over where it began.", "In the second form at −1, in r²SCAN, the highest filled level lies over the conduction edge or within 0.3 eV of it, so in a larger cell the band may take its electrons."], "note_on_the_runs": "A run of rough relaxations has up to four, with the time of all and the steps of the longest.", "run_times": ["rough r²SCAN relaxations of a search, in our DFT code, 47 runs (168 to 169 atoms): 55 to 2,093 s each on 4 vCPUs (AMD EPYC, Intel Xeon).", "relaxations with a learned potential, and not DFT, 2 runs (169 atoms): 10 to 11 s each on one shared H100.", "rough r²SCAN relaxations of a search, in our DFT code, 12 runs (168 to 169 atoms): 49 to 470 s each on 8 vCPUs (AMD EPYC, Intel Xeon).", "r²SCAN relaxation and single point, in our DFT code, 4 runs (168 to 169 atoms): 208 to 854 s each on 8 vCPUs (AMD EPYC, Intel Xeon).", "single points in HSE06, DD-PBE0, HISS, with the search for lower states, in our DFT code, 3 runs (168 to 169 atoms): 50 to 52 s each on one H200.", "HSE06 relaxation and single point, in our DFT code, 3 runs (168 to 169 atoms): 24 to 25 s each on one H200.", "r²SCAN force constants by finite differences, in our DFT code, 3 runs (169 atoms): 213 to 1,409 s each on 8 vCPUs (AMD EPYC, Intel Xeon).", "the molecule H₂ in each method, in our DFT code (2 atoms): 114 s on 8 vCPUs (AMD EPYC).", "single points in HSE06, DD-PBE0, HISS, with the search for lower states, in our DFT code (169 atoms): 43 s on one H100.", "HSE06 relaxation and single point, in our DFT code (169 atoms): 33 s on one H100.", "single point with r²SCAN, then GW, in our DFT code (168 atoms): 41 s on one H200.", "single point with r²SCAN, then the RPA, in our DFT code, 2 runs (169 atoms): 89 to 92 s each on one H200.", "r²SCAN relaxation and single point, in our DFT code (168 atoms): 13 s on one H200.", "single points in r²SCAN, HSE06, DD-PBE0, HISS, with the search for lower states, in our DFT code (168 atoms): 118 s on one H200.", "single points in HSE06, with the search for lower states, in our DFT code (168 atoms): 38 s on one H200."]}